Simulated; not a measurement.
{"formula": "WMoS4", "space_group": "Cmm2", "property": "point defect", "of": {"defect": "interstitial S"}, "method": {"name": "HSE06 supercell at one k-point, with the atoms held where r²SCAN+rVV10 left them after a search in PBEsol, and corrected for its size", "program": "VASP 6.6.1, with our DFT code for the band gap and the permittivities, and pydefect 0.10.1 for the correction", "known_error": "This sort of defect wasn't checked systematically, but donors' levels deeper than 0.1 eV were 0.3 eV from measured ones on average, and anion vacancies' 0.5 eV."}, "notes": ["Charges from 0 to −2 were calculated, in a supercell of 48 atoms whose images lie 9.6 Å apart. There, at one mean-value k-point, away from Γ, VASP relaxed nine defect structures with PBEsol, and then, with r²SCAN+rVV10, the best at each charge that the defect held. A relaxation stops, often at its first step in the second functional, once it is predicted to gain under 4 meV more in the first or 8 meV in the second, and that gain is counted. One that runs out of steps may have up to 50 meV left. The size correction (after Kumagai and Oba) uses a static permittivity of 5.3 to 14.0 by axis.", "Only its likeliest places were calculated, so a lower one may have been missed. Only the nearest neighbours are listed, so longer bonds may be left out."], "caution": "The crystal's structure or ground state is in some doubt; see the notes after the results.", "values": {"host_band_gap_eV": 1.53, "stable_charges": [0], "further_charges_may_be_stable": true, "transition_levels": []}, "structure": {"cell": {"a": 3.179, "b": 12.644, "c": 5.488}, "sites": [["W", "2a", 0, 0, 0], ["Mo", "2b", 0, 0.5, 0.4978], ["S", "4e", 0, 0.1233, 0.3318], ["S", "4e", 0, 0.3769, 0.833]], "relaxed_in": "r²SCAN+rVV10", "starting_structure": "a calculated one from the Open Quantum Materials Database"}, "ground_state": {"method": "r²SCAN+rVV10", "program": "our DFT code", "energy_above_hull_meV_per_atom": 3, "magnetic_order": "none"}, "notes_on_the_results": {"notes": ["VASP then ran HSE06 on one of the defect's structures and on the perfect cell, with the atoms held. Those are the states that were stable in r²SCAN or might become so, and the hybrid hasn't tested any other charge. The valence-band top is the perfect cell's highest level, moved by r²SCAN's step from its k-point to the true top, and the gap of 1.5 eV is HSE06's by our DFT code. These values leave out spin–orbit coupling, which narrows the ground state's gap by 0.05 eV.", "The defect is neutral at every Fermi level, with no level found in the gap. No positive state was found to be stable in the gap. No negative state was found to be stable in the gap.", "Counting from the valence-band top, the study from r²SCAN+rVV10's energies, in the same gap, has no level in the gap.", "At a charge of 0, it has 2 S at 2.05 to 2.14 Å.", "No run was made at a positive charge, since the search stops where PBEsol shows no level of the defect's own for more holes, so such a state isn't ruled out.", "The remaining notes are on the crystal's structure and ground state.", "At its size, the gap in r²SCAN+rVV10 is typically 20 to 40% too narrow, by our tests, and can be under half the real one."]}, "run_times": {"this_property": ["Our DFT code, r²SCAN single point, 2 runs (6 atoms): 5 s (120 k-points) and 9 s (360 k-points) on 4 vCPUs (AMD EPYC).", "Our DFT code, r²SCAN single point with band energies, 4 runs (6 atoms): from 6 s (120 k-points, bands at 35 k-points) to 8 s (162 k-points, bands at 4 k-points) on 4 vCPUs (AMD EPYC), summing to 30 s.", "Our DFT code, HSE06 single point with band energies (6 atoms, 162 k-points, bands at 3 k-points): 60 s on 16 vCPUs (AMD EPYC).", "Our DFT code, r²SCAN DFPT Γ-point phonons, permittivity and Born charges with their ground state (6 atoms, 160 k-points, further k-points of its own for the field's response): 25 s on 16 vCPUs (AMD EPYC).", "pydefect, finite-size charge corrections, 6 runs: 2 to 3 s each on 4 vCPUs, summing to 16 s.", "Its runs, timed or not, include those on the perfect crystal, and the semilocal search for the defect's structures."]}}